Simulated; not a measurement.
{"formula": "CaPt4Ga6", "space_group": "P-6m2", "property": "Bader charges", "method": {"name": "r²SCAN, with Bader's analysis of the density", "program": "our DFT code", "known_error": "In our tests on over 100 crystals, our DFT code's and VASP's mean charges of an element differed by 0.01 e in the median, and by about 0.3 e at most, in perchlorates, where our DFT code's match a calculation with all the electrons."}, "notes": ["Sites are numbered by element in the order of the structure's list, and are given only where an element's atoms differ by 0.05 e or more.", "A Bader charge is not an oxidation state: in a salt it's usually smaller, and in an alloy it also counts how the atoms share the space.", "Our own script averages the atoms' charges, and gives any maximum of the density on a bond between two like atoms of a non-metal or metalloid to those atoms.", "Electrons between the atoms, as in an electride, count as an atom's unless the density has a maximum there.", "The values leave out spin–orbit coupling."], "values": {"mean_charges_e": {"Ca": 1.45, "Pt": -1.27, "Ga": 0.61}, "charges_of_unlike_sites_e": {"Pt1": -1.5, "Pt2": -1.19, "Ga1": 0.69, "Ga2": 0.52}, "mean_basin_volumes_Å3": {"Ca": 13.6, "Pt": 22.9, "Ga": 13.6}}, "structure": {"cell": {"a": 7.405, "c": 3.94}, "sites": [["Ca", "1a", 0, 0, 0], ["Pt", "1c", "1/3", "2/3", 0], ["Pt", "3k", 0.7971, 0.2029, 0.5], ["Ga", "3j", 0.5314, 0.4686, 0], ["Ga", "3k", 0.1932, 0.8068, 0.5]], "relaxed_in": "r²SCAN", "starting_structure": "a calculated one from the Alexandria database"}, "ground_state": {"method": "r²SCAN", "program": "our DFT code", "energy_above_hull_meV_per_atom": 14, "magnetic_order": "none"}, "run_times": {"this_property": ["Our DFT code, r²SCAN single point with Bader charges (11 atoms, 637 k-points): 44 s on 4 vCPUs (AMD EPYC)."]}}